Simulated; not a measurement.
{"material": "a (111) superlattice of perovskite BaTiO₃ and BaSnO₃, with 1 and 1 planes of cations in turn, stress-free", "wanted": "its permittivity, soft modes and gap, as a capacitor's dielectric", "series": ["a (111) superlattice of perovskite BaTiO₃ and another oxide, with 1 and 1 planes of cations in turn, stress-free: that oxide changes", "a (hkl) superlattice of perovskite BaTiO₃ and BaSnO₃, with 1 and 1 planes of cations in turn, stress-free: the layers' plane changes", "a (111) superlattice of perovskite BaTiO₃ and BaSnO₃, stress-free: the number of planes of each changes"], "method": "Plane-wave PAW DFT in VASP 6.6.1 (a patched build, r10), at 0 K and without spin, in a neutral periodic cell, Ba₈Ti₄Sn₄O₂₄. It has a cutoff of 600 eV, mostly the GW potentials, a correction for Pulay stress, and 8 k-points, moved a quarter of a step off Γ. The learned potential PET-MAD searched for distortions from 34 shaken starts, and PBEsol relaxed its lowest minimum. Each functional relaxed the atoms and the lattice itself, and went on downhill wherever a vibration at Γ was unstable, alone or with a strain, whose stiffness was taken from the learned potential. So only distortions with this cell's period were tried. Force constants are by central differences: along all 117 directions in PBEsol, and along the soft and polar ones (12 in r²SCAN+rVV10 and 12 in the LDA) in the others, with PBEsol's between the rest. Optical permittivities and Born charges are by perturbation theory, which VASP doesn't have for meta-GGAs. So each permittivity that is labelled r²SCAN+rVV10 has that functional's structure and forces, but PBEsol's optical part and Born charges on that structure. For fields of 1 MV/cm, the atoms are relaxed at fixed strain under the field's forces on their zero-field Born charges, with the symmetry that the field leaves. Gaps are on a finer mesh through Γ. A hybrid's is for the r²SCAN+rVV10 structure, as PBEsol's gap there plus the hybrid's change from it on a coarse mesh. The dielectric-dependent hybrid is PBE0 with its share of exact exchange set to 1 over PBEsol's mean optical permittivity there.", "definitions": "Permittivities are relative and at fixed strain, for one domain with classical ions at 0 K, and have no part from moving walls, hopping defects or carriers. a, b and c are the conventional axes of the ideal perovskite structure, as this cell deforms them. Where it shears them, values along a, b and c are along the three perpendicular directions that lie nearest to them. A mean is a third of the trace. A numerical range is for every force constant being 0.1 eV/Å² stiffer or softer, and a permittivity is given as over a value where a direction that carries a dipole is too flat to resolve. The permittivity between two fields is the change in electric displacement over the change in field, each applied to the relaxed cell. An axis's soft mode is the lowest transverse vibration that gives at least a tenth of the ions' permittivity along it, or else the one that gives most. Where several give about a tenth, a slight change in the forces can change which that is. A negative frequency is an imaginary one. A polar distortion is one that allows a polarisation which the ions on their ideal sites wouldn't, and may be only a dopant's off-centring. Shifts are from the nearest ideal sites, less the anions' mean shift. Their polarisation has no part from the electrons, and includes that of the atoms that move around a dopant or vacancy, which isn't ferroelectricity. Space groups hold within 0.012 Å, and coordinations are Hoppe's effective ones. A cell's framework is the bonds of the cations on Ti's sites, up to 1.3 times each one's mean length. The cell counts as its phase while it keeps most of the ideal framework's bonds, gains few others, and keeps roughly its shape, so it may be tilted, distorted, or rebuilt around a dopant.", "known_errors": ["Against measurements, where the first method is judged by marks that were set beforehand. In these checks alone, a cell with any polar distortion counts as having a 1/ε of 0, since none of the measured crystals is ferroelectric.", "1/ε of titanates and KTaO₃ at room temperature, in r²SCAN+rVV10, PBEsol and the LDA: 5 values are off by a mean 46%, 61% and 32%, or with signs −43%, −61% and −12% (mark 20%). That misses. Scored again afterwards, with each polar cell's own permittivity: 5 values are off by a mean 36%, 42% and 32%, or with signs −33%, −41% and −12%.", "1/ε of rutile, titanates and BaZrO₃ under 50 K, in r²SCAN+rVV10, PBEsol and the LDA: 6 values are off by a mean 32%, 49% and 31%, or with signs −27%, −49% and −2.7% (mark 20%). That misses.", "1/ε between undoped oxides or their axes, in r²SCAN+rVV10, PBEsol and the LDA: 20 changes are off by 23%, 24% and 26% of their mean size (mark 50%); the sign is right in 20, 20 and 20 of 20 (mark 80%). That passes. Scored again afterwards, with each polar cell's own permittivity: 20 changes are off by 24%, 26% and 26% of their mean size; the sign is right in 20, 19 and 20 of 20.", "Whether a crystal, alloy or strained film is ferroelectric when cold, in r²SCAN+rVV10, PBEsol and the LDA: it's right in 17, 15 and 17 of 19 (mark 80%). That passes.", "SrTiO₃'s permittivity between ±1 MV/cm at room temperature, from a fit that is probably extrapolated, and which of two directions in rutile a field lowers more, in r²SCAN+rVV10, PBEsol and the LDA: 1 value is off by 39%, 54% and 17%, or with signs 39%, 54% and 17% (mark 30%); the sign is right in 1, 1 and 1 of 1 (mark 100%). That misses.", "Undoped oxides' soft modes at room temperature, in r²SCAN+rVV10, PBEsol and the LDA: 11 values are off by a mean 17%, 27% and 15%, or with signs −14%, −27% and −9% (mark 15%). That misses.", "Undoped oxides' lattice constants at room temperature, in r²SCAN+rVV10, PBEsol and the LDA: 12 values are off by a mean 0.2%, 0.3% and 1.2%, or with signs −0.2%, −0.3% and −1.2% (mark 0.5%). That passes.", "Undoped oxides' optical permittivity, which for the first method is PBEsol's on its structure, in r²SCAN+rVV10, PBEsol and the LDA: 7 values are off by a mean 15%, 16% and 15%, or with signs 15%, 16% and 15% (mark 10%). That misses.", "Undoped oxides' gaps, mostly optical ones, in HSE06, the dielectric-dependent hybrid, r²SCAN+rVV10, PBEsol and the LDA: 18 values are off by a mean 8%, 6%, 29%, 42% and 40%, or with signs −2.6%, 3.0%, −29%, −42% and −40% (mark 10%); 11 changes are off by 38%, 20%, 38%, 48% and 43% of their mean size (mark 50%); the sign is right in 10, 11, 10, 9 and 10 of 11 (mark 80%). That passes.", "No superlattice has a check against measurements.", "A ferroelectric cell's permittivity is that of one frozen domain. So a dopant or strain that makes it more polar can lower it here, and yet raise it at room temperature, by bringing the Curie point nearer. No such permittivity has a check against measurements.", "A finer k-mesh moved a soft mode's force constant by up to 0.1 eV/Å² in rutile, anatase and SrTiO₃, which is about 3% of a permittivity of 100, and 30% of one of 1,000. Equivalent axes can differ by as much. Four cases were repeated whole on finer meshes, which moved their gaps by under 1%.", "In the first 63 repeats in Quantum ESPRESSO, with other potentials, PBEsol's 1/ε differed by a median 3%. Soft crystals differed more: KTaO₃'s permittivity was about 330 here and 2,500 there, and BaO's 109 and 75.", "The learned potential slightly favours polar forms. Of the first 135 cells that were searched again from another seed, two ended lower, by 1 and 4 meV per formula unit. "], "static_permittivity_normal_to_the_layers": {"r²SCAN+rVV10": 29.0, "PBEsol": 32.4, "LDA": 29.0}, "static_permittivity_along_a_b_c": {"r²SCAN+rVV10": [29.0, 29.0, 29.0], "PBEsol": [32.4, 32.4, 32.4], "LDA": [29.0, 29.0, 29.0]}, "mean_static_permittivity": {"r²SCAN+rVV10": 29.0, "PBEsol": 32.4, "LDA": 29.0}, "optical_permittivity_along_a_b_c": {"PBEsol on the r²SCAN+rVV10 structure": [5.36, 5.36, 5.36], "PBEsol": [5.35, 5.35, 5.35], "LDA": [5.29, 5.29, 5.29]}, "normal to the layers": {"static_permittivity's_numerical_range": {"r²SCAN+rVV10": [28.6, 29.4], "PBEsol": [31.9, 32.9], "LDA": [28.6, 29.4]}, "permittivity_between_fields_of_±1_MV_per_cm": {"r²SCAN+rVV10": 29.1, "PBEsol": 32.3, "LDA": 29.0}, "polarisation_gained_in_each_field_uC_per_cm2": {"r²SCAN+rVV10": [2.49, 2.49], "PBEsol": [2.77, 2.77], "LDA": [2.48, 2.48]}, "energy_stored_in_each_field_J_per_cm3": {"r²SCAN+rVV10": [1.25, 1.25], "PBEsol": [1.37, 1.37], "LDA": [1.23, 1.23]}}, "soft_mode_along_a_b_c_per_cm": {"r²SCAN+rVV10": [154, 154, 154], "PBEsol": [141, 141, 141], "LDA": [148, 148, 148]}, "its_share_of_the_ions'_permittivity": {"r²SCAN+rVV10": [0.16, 0.16, 0.16], "PBEsol": [0.23, 0.23, 0.23], "LDA": [0.23, 0.23, 0.23]}, "the_cell's_lowest_and_highest_optical_vibration_per_cm": {"PBEsol": [96, 749]}, "gap_eV": {"r²SCAN+rVV10": 3.44, "PBEsol": 3.01, "LDA": 3.16, "HSE06": 4.57, "dielectric-dependent hybrid": 4.73}, "dielectric-dependent_hybrid's_share_of_exact_exchange": 0.187, "space_group": {"r²SCAN+rVV10": "Fm-3m", "PBEsol": "Fm-3m", "LDA": "Fm-3m"}, "a_b_c_A": {"r²SCAN+rVV10": [4.051, 4.051, 4.051], "PBEsol": [4.045, 4.045, 4.045], "LDA": [4.01, 4.01, 4.01]}, "angles_deg": {"r²SCAN+rVV10": [90.0, 90.0, 90.0], "PBEsol": [90.0, 90.0, 90.0], "LDA": [90.0, 90.0, 90.0]}, "volume_per_formula_unit_A3": {"r²SCAN+rVV10": 66.49, "PBEsol": 66.18, "LDA": 64.49}, "mean_polar_shift_of_Ti_along_a_b_c_A": {"r²SCAN+rVV10": [0.0, 0.0, 0.0], "PBEsol": [0.0, 0.0, 0.0], "LDA": [0.0, 0.0, 0.0]}, "mean_angle_at_the_anions_that_join_octahedra_deg": {"r²SCAN+rVV10": 180.0, "PBEsol": 180.0, "LDA": 180.0}, "what_explains_them_in_r²SCAN+rVV10": {"by_element": {"Ba": {"mean_bond_A": 2.865, "shortest_bond_A": 2.865, "coordination": 12.0, "largest_shift_A": 0.0, "mean_PBEsol_born_charge_along_a_b_c_e": [2.79, 2.79, 2.79]}, "Sn": {"mean_bond_A": 2.074, "shortest_bond_A": 2.074, "coordination": 6.0, "largest_shift_A": 0.0, "mean_PBEsol_born_charge_along_a_b_c_e": [5.28, 5.28, 5.28]}, "Ti": {"mean_bond_A": 1.977, "shortest_bond_A": 1.977, "coordination": 6.0, "largest_shift_A": 0.0, "mean_PBEsol_born_charge_along_a_b_c_e": [6.02, 6.02, 6.02]}, "O": {"largest_shift_A": 0.05, "mean_PBEsol_born_charge_along_a_b_c_e": [-2.81, -2.81, -2.81]}}, "framework's_bonds": {"ideal": 48, "lost": 0, "new": 0}, "valence_edge": {"over_the_mean_potential_at_the_oxygen_cores_eV": 121.99, "elements'_shares": {"O": 0.99}}, "conduction_edge": {"over_the_mean_potential_at_the_oxygen_cores_eV": 125.43, "elements'_shares": {"Ti": 0.9, "O": 0.07}}}, "changes": {"from": "perovskite BaTiO₃, stress-free", "1000 over the mean static permittivity": {"r²SCAN+rVV10": 14.0, "PBEsol": 13.0, "LDA": 23.3, "methods_agree_on_the_sign": "yes"}, "the gap, in eV": {"r²SCAN+rVV10": 0.69, "PBEsol": 0.69, "LDA": 1.03, "HSE06": 0.7, "dielectric-dependent hybrid": 0.85, "methods_agree_on_the_sign": "yes"}}, "r²SCAN+rVV10_structure": {"cell_A": [[8.102, 0.0, 0.0], [0.0, 8.102, 0.0], [0.0, 0.0, 8.102]], "fractional_positions": {"Ba": "0.0000 0.0000 0.0000; 0.0000 0.0000 0.5000; 0.0000 0.5000 0.0000; 0.0000 0.5000 0.5000; 0.5000 0.0000 0.0000; 0.5000 0.0000 0.5000; 0.5000 0.5000 0.0000; 0.5000 0.5000 0.5000", "Sn": "0.2500 0.2500 0.2500; 0.2500 0.7500 0.7500; 0.7500 0.2500 0.7500; 0.7500 0.7500 0.2500", "Ti": "0.2500 0.2500 0.7500; 0.2500 0.7500 0.2500; 0.7500 0.2500 0.2500; 0.7500 0.7500 0.7500", "O": "0.2500 0.2500 0.9941; 0.9941 0.2500 0.2500; 0.2500 0.9941 0.2500; 0.2500 0.2500 0.5059; 0.0059 0.2500 0.7500; 0.2500 0.0059 0.7500; 0.2500 0.7500 0.0059; 0.0059 0.7500 0.2500; 0.2500 0.5059 0.2500; 0.2500 0.7500 0.4941; 0.9941 0.7500 0.7500; 0.2500 0.4941 0.7500; 0.7500 0.2500 0.0059; 0.5059 0.2500 0.2500; 0.7500 0.0059 0.2500; 0.7500 0.2500 0.4941; 0.4941 0.2500 0.7500; 0.7500 0.9941 0.7500; 0.7500 0.7500 0.9941; 0.4941 0.7500 0.2500; 0.7500 0.4941 0.2500; 0.7500 0.7500 0.5059; 0.5059 0.7500 0.7500; 0.7500 0.5059 0.7500"}}, "run_times": ["a search with the learned potential PET-MAD, 3 runs (20 to 40 atoms): 73 to 118 s each on 16 vCPUs (AMD EPYC).", "PBEsol relaxation in VASP, 2 runs (40 atoms): 359 to 439 s each on 32 vCPUs (AMD EPYC).", "PBEsol forces on displaced atoms in VASP (40 atoms): 740 s on 32 vCPUs (AMD EPYC).", "r²SCAN+rVV10 relaxation in VASP (40 atoms): 1,505 s on 32 vCPUs (Intel Xeon).", "PBEsol permittivity and Born charges by perturbation theory in VASP, 2 runs (40 atoms): 2,336 to 2,963 s each on 32 vCPUs (AMD EPYC).", "r²SCAN+rVV10 forces on displaced atoms in VASP (40 atoms): 1,399 s on 32 vCPUs (Intel Xeon).", "r²SCAN+rVV10 relaxation under constant forces in VASP (40 atoms): 1,029 s on 32 vCPUs (AMD EPYC).", "r²SCAN+rVV10 levels on a fine mesh in VASP (40 atoms): 932 s on 32 vCPUs (AMD EPYC).", "PBEsol relaxation under constant forces in VASP (40 atoms): 461 s on 32 vCPUs (AMD EPYC).", "PBEsol levels on a fine mesh in VASP, 2 runs (40 atoms): 688 to 732 s each on 32 vCPUs (AMD EPYC).", "LDA relaxation in VASP (40 atoms): 552 s on 32 vCPUs (AMD EPYC).", "LDA forces on displaced atoms in VASP (40 atoms): 543 s on 32 vCPUs (AMD EPYC).", "LDA permittivity and Born charges by perturbation theory in VASP (40 atoms): 3,694 s on 32 vCPUs (AMD EPYC).", "LDA relaxation under constant forces in VASP (40 atoms): 306 s on 32 vCPUs (AMD EPYC).", "LDA levels on a fine mesh in VASP (40 atoms): 514 s on 32 vCPUs (AMD EPYC).", "HSE06 single point in VASP, 3 runs (20 to 40 atoms): 410 to 760 s each on 32 vCPUs (AMD EPYC, Intel Xeon).", "dielectric-dependent hybrid single point in VASP (40 atoms): 764 s on 32 vCPUs (AMD EPYC).", "PBEsol relaxation in VASP, 7 runs (20 atoms): 140 to 409 s each on 16 vCPUs (AMD EPYC, Intel Xeon).", "PBEsol forces on displaced atoms in VASP, 4 runs (20 atoms): 578 to 845 s each on 16 vCPUs (AMD EPYC).", "r²SCAN+rVV10 relaxation in VASP, 2 runs (20 atoms): 628 to 1,662 s each on 16 vCPUs (AMD EPYC).", "PBEsol permittivity and Born charges by perturbation theory in VASP, 2 runs (20 atoms): 1,086 to 1,120 s each on 16 vCPUs (AMD EPYC, Intel Xeon).", "r²SCAN+rVV10 forces on displaced atoms in VASP, 4 runs (20 atoms): 716 to 1,218 s each on 16 vCPUs (AMD EPYC).", "LDA relaxation in VASP, 2 runs (20 atoms): 174 to 349 s each on 16 vCPUs (AMD EPYC, Intel Xeon).", "LDA forces on displaced atoms in VASP, 2 runs (20 atoms): 438 to 547 s each on 16 vCPUs (AMD EPYC).", "PBEsol levels on a fine mesh in VASP, 2 runs (20 atoms): 127 to 291 s each on 16 vCPUs (AMD EPYC, Intel Xeon)."]}